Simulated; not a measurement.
{"property": "hyperfine couplings of a paramagnetic defect, as ESR and ENDOR would see them", "host": "diamond", "formula": "C", "defect": "Be on a site of C next to Ge on a site of C", "symbol": "Be_C–Ge_C", "charge": -1, "spin_S": "1/2", "method": "Every coupling is calculated by DFT, and not measured, in the plane-wave PAW program VASP 6.6.1 (a patched build), with the tensors as in Szász, Hornos, Marsman and Gali (Phys. Rev. B 88, 075202). Each is under its method's name: the screened hybrid HSE06; DD-PBE0, an unscreened hybrid with a share of 1/ε∞ = 0.173 of exact exchange (with ε∞ from r²SCAN in our DFT code); the meta-GGA r²SCAN; or the GGA PBEsol. With less exact exchange a trapped carrier tends to spread further. The cell has 216 sites, on r²SCAN's lattice from our DFT code, with the Γ point alone, a cutoff of 400 eV and the PAW files Be_sv, C and Ge_d_GW. The starting structure and the spin came from an earlier search over sites, shapes and spins, in r²SCAN and HSE06 in our DFT code. HSE06 relaxed it at that spin, aiming at forces under 0.05 eV/Å. Each method was then made self-consistent at that one structure and spin, from HSE06's orbitals. The contact term includes VASP's perturbative term for the core's polarisation at C, which VASP finds with a GGA's potential in every method. It leaves out the frozen core's polarisation at Ge. The calculation is scalar-relativistic, with no spin–orbit coupling, and so has no g shift and no orbital term. It has no vibrations either. Nuclear spins, moments and abundances are from EasySpin's table, after Stone (IAEA INDC(NDS)-0658 and 0650).", "lab_check": "For nuclei other than transition-metal guests' own, the method passed its check against 73 measured couplings of 45 centres: HSE06's median error in a coupling's size was 7%, with 65 within 30%. DD-PBE0's was 7%, r²SCAN's 10% and PBEsol's 19%. HSE06's median error in 16 measured quadrupole couplings' sizes was 8%, and 58 of 71 centres had the point group of their source's model. Signs weren't checked, and many of the measured values were read from abstracts or from others' tables. Another 8 measured centres have no finished calculation.", "known_error": "In tests in HSE06 on a few centres, the largest coupling of the atom with the most spin changed by up to 7% in a cell twice as large (5 centres, in SiC, AlN, Si₃N₄ and HfO₂), by up to 3% with a higher cutoff and finer grids (9 centres), and by under 1% when relaxed further (10). In the first two of those tests, weaker couplings changed by up to 11% and 6%. All of those were at the Γ point. For five more centres in smaller cells of InGaZnO₄, In₂O₃ and ZnO, three of them at a mean-value point, the higher cutoff and finer grids changed none by over 4%. In narrower gaps the spin reaches further, and the errors are larger: for Se⁺ in Si, in PBEsol, 512 sites on a mesh changed the nearest Si's coupling by about 20%, and a weaker one by over a factor of two. Each PAW file was tested on a few small radicals or free ions, against all-electron X2C in PySCF in the same functional, with the coupling's operator by our own code. Each isotope below has VASP's error in a for the worst test with s-like spin, and for the worst with pure p or d spin, whose a comes from polarisation alone, where there was such a test. Those errors are percentages of the all-electron HSE06 value, and a positive one lies on the side away from zero. With p or d spin, much of r²SCAN's and PBEsol's difference from HSE06 in a is this error in the core's treatment, so b and the atoms' spins compare the functionals more fairly. The field gradients weren't tested in that way. Quadrupole couplings of B, Zn, Ga, Ge and In may be somewhat off. Searching 61 defects again, with three times the random moves, found a lower state at 7 of their 183 stable charges (4%).", "definitions": "Couplings are for H = S·A·I, with the state's whole spin S, and include the sign of the isotope's magnetic moment. The isotropic part a is the contact term. The axial part b is half of the dipolar principal value of largest size, so an axial tensor has a + 2b along its axis and a − b across it. At g = 2, 28.0 MHz splits a line by 1 mT. Vzz is the electric field gradient's principal value of largest size, and η is |Vxx − Vyy|/|Vzz|. In the methods other than HSE06, b and Vzz are from the principal values whose axes lie nearest to HSE06's. An atom's spin is the net spin, in electrons, of all the space that is nearer to it than to any other atom, so a vacancy's is shared among its neighbours. The parts by angular momentum are those within its PAW sphere, which misses much of a diffuse orbital and can take in some of a neighbour's. Places are in Å from the defect's middle. They and the axes are in the Cartesian frame of the primitive cell below. A small v is a vacancy.", "notes": ["The quadrupole coupling of Be may be somewhat too large, through its PAW file.", "In r²SCAN the a of Be is a little rough. "], "structure_in_HSE06": {"in_words": "One Ge lies on a 4-fold site of C, with 3 C at 1.80 Å and 1 Be at 1.88 Å. One Be lies 0.49 Å from a 4-fold site of C, with 3 C at 1.61 Å and 1 Ge at 1.88 Å. Those two atoms are 1.88 Å apart.", "atoms_as_element_x_y_z_spin": ["Ge -0.54 0.54 -0.54 0.27", "Be 0.54 -0.54 0.54 0.21", "C -0.74 -1.23 1.23 0.07", "C 1.23 -1.23 -0.74 0.07", "C 1.23 0.74 1.23 0.07", "C -1.63 -0.40 -1.63 0.02", "C 0.40 1.63 -1.63 0.02", "C -1.63 1.63 0.40 0.02"]}, "spin_on_all_atoms_by_element": {"HSE06": {"Be": 0.21, "C": 0.52, "Ge": 0.28}, "DD-PBE0": {"Be": 0.21, "C": 0.53, "Ge": 0.27}, "r²SCAN": {"Be": 0.2, "C": 0.53, "Ge": 0.27}, "PBEsol": {"Be": 0.2, "C": 0.56, "Ge": 0.24}}, "isotopes": {"⁷³Ge": {"I": "9/2", "γ/2π_MHz/T": -1.49, "Q_barn": -0.19, "natural_abundance_percent": 7.73, "tests_on_radicals": {"with s-like spin": {"all_electron_a_in_HSE06_MHz": -209, "VASP's_error_percent": {"HSE06": -3, "r²SCAN": -4, "PBEsol": 0}}, "with pure p spin": {"all_electron_a_in_HSE06_MHz": -60.2, "VASP's_error_percent": {"HSE06": -12, "r²SCAN": -18, "PBEsol": 1}}, "VASP's_error_in_b_in_HSE06_percent": -1}}, "⁹Be": {"I": "3/2", "γ/2π_MHz/T": -5.983, "Q_barn": 0.0529, "natural_abundance_percent": 100.0, "tests_on_radicals": {"with s-like spin": {"all_electron_a_in_HSE06_MHz": -180, "VASP's_error_percent": {"HSE06": 0, "r²SCAN": -8, "PBEsol": 1}}, "VASP's_error_in_b_in_HSE06_percent": -4}}, "¹³C": {"I": "1/2", "γ/2π_MHz/T": 10.708, "natural_abundance_percent": 1.07, "tests_on_radicals": {"with s-like spin": {"all_electron_a_in_HSE06_MHz": 288, "VASP's_error_percent": {"HSE06": 1, "r²SCAN": 9, "PBEsol": 5}}, "with pure p spin": {"all_electron_a_in_HSE06_MHz": 83.2, "VASP's_error_percent": {"HSE06": 5, "r²SCAN": 40, "PBEsol": 19}}, "VASP's_error_in_b_in_HSE06_percent": 3}}}, "about_the_shells": "No symmetry was imposed on the runs. The approximate point group has those of the crystal's operations that keep the nearby atoms within 0.07 Å (0.2 Å in a flexible network, if its bonds match), and the main spins and their couplings within 15%, in HSE06 or on a mesh if one was run. Spins and tensors are averaged over it, since the supercell and its k-point often have less symmetry than the defect. Where they split like nuclei by more than that, the group found is too low. A shell is the nuclei of one element that lie about as far from the defect's middle and whose principal values match within about 5% of the largest, by symmetry or by chance. Its values are their mean, and its place, neighbours and axis are those of one of them. Only the defect's own atoms, those with the most spin and the most strongly coupled are given, and none that lies nearly as close to the defect's image in the next cell. The values are for one frozen structure, whose spin can be gathered on fewer atoms than ESR finds. A real centre that hops or tunnels between like distortions shows their average, and one on another of the host's sites may differ.", "approximate_point_group": "C3v", "shells": [{"nucleus": "⁷³Ge", "count": 1, "role": "the defect's own and the one with the most spin in HSE06", "place_Å": "-0.54 0.54 -0.54", "neighbours": "3 C at 1.80 Å and 1 Be at 1.88 Å", "spin_on_each_atom": {"HSE06": 0.275, "DD-PBE0": 0.267, "r²SCAN": 0.27, "PBEsol": 0.243}, "spin_in_its_sphere_in_HSE06": {"s": 0.082, "p": 0.24}, "isotropic_a_MHz": {"HSE06": -286, "DD-PBE0": -274, "r²SCAN": -281, "PBEsol": -250}, "axial_b_MHz": {"HSE06": -26.4, "DD-PBE0": -25.7, "r²SCAN": -26.0, "PBEsol": -23.6}, "principal_values_in_HSE06_MHz": [-339, -260, -260], "axis_of_b_in_HSE06": "0.58 -0.58 0.58", "quadrupole_coupling_eQVzz/h_MHz": {"HSE06": 7.98, "DD-PBE0": 8.18, "r²SCAN": 11.4, "PBEsol": 8.5}, "η_in_HSE06": 0.0}, {"nucleus": "⁹Be", "count": 1, "role": "the defect's own", "place_Å": "0.54 -0.54 0.54", "from_the_nearest_atom_with_the_most_spin_Å": 1.88, "neighbours": "3 C at 1.61 Å and 1 Ge at 1.88 Å", "spin_on_each_atom": {"HSE06": 0.208, "DD-PBE0": 0.206, "r²SCAN": 0.196, "PBEsol": 0.198}, "spin_in_its_sphere_in_HSE06": {"s": 0.017, "p": 0.134}, "isotropic_a_MHz": {"HSE06": -22.6, "DD-PBE0": -23.2, "r²SCAN": -21.7, "PBEsol": -23.2}, "axial_b_MHz": {"HSE06": -4.52, "DD-PBE0": -4.46, "r²SCAN": -4.18, "PBEsol": -4.15}, "principal_values_in_HSE06_MHz": [-31.6, -18.0, -18.0], "axis_of_b_in_HSE06": "0.58 -0.58 0.58", "quadrupole_coupling_eQVzz/h_MHz": {"HSE06": 1.92, "DD-PBE0": 1.89, "r²SCAN": 1.87, "PBEsol": 1.79}, "η_in_HSE06": 0.0}, {"nucleus": "¹³C", "count": 3, "place_Å": "1.23 -1.23 -0.74", "from_the_nearest_atom_with_the_most_spin_Å": 2.52, "neighbours": "3 C at 1.51 to 1.53 Å and 1 Be at 1.61 Å", "spin_on_each_atom": {"HSE06": 0.065, "DD-PBE0": 0.065, "r²SCAN": 0.067, "PBEsol": 0.066}, "spin_in_its_sphere_in_HSE06": {"s": 0.004, "p": 0.039}, "isotropic_a_MHz": {"HSE06": 21.4, "DD-PBE0": 19.4, "r²SCAN": 25.3, "PBEsol": 14.3}, "core's_part_of_a_in_HSE06_MHz": -8.45, "axial_b_MHz": {"HSE06": 8.1, "DD-PBE0": 8.11, "r²SCAN": 8.73, "PBEsol": 7.94}, "principal_values_in_HSE06_MHz": [37.6, 13.5, 13.1], "axis_of_b_in_HSE06": "0.65 -0.65 -0.40"}, {"nucleus": "¹³C", "count": 3, "place_Å": "2.06 -2.06 0.23", "from_the_nearest_atom_with_the_most_spin_Å": 3.77, "neighbours": "4 C at 1.53 to 1.56 Å", "spin_on_each_atom": {"HSE06": 0.025, "DD-PBE0": 0.025, "r²SCAN": 0.025, "PBEsol": 0.027}, "spin_in_its_sphere_in_HSE06": {"s": 0.003, "p": 0.01}, "isotropic_a_MHz": {"HSE06": 19.2, "DD-PBE0": 19.1, "r²SCAN": 19.7, "PBEsol": 18.5}, "core's_part_of_a_in_HSE06_MHz": -1.87, "axial_b_MHz": {"HSE06": 2.95, "DD-PBE0": 2.94, "r²SCAN": 3.07, "PBEsol": 2.88}, "principal_values_in_HSE06_MHz": [25.1, 16.4, 16.2], "axis_of_b_in_HSE06": "0.56 -0.56 0.62"}, {"nucleus": "¹³C", "count": 3, "place_Å": "2.95 -2.95 -0.63", "from_the_nearest_atom_with_the_most_spin_Å": 4.95, "neighbours": "4 C at 1.53 to 1.55 Å", "spin_on_each_atom": {"HSE06": 0.016, "DD-PBE0": 0.016, "r²SCAN": 0.017, "PBEsol": 0.016}, "spin_in_its_sphere_in_HSE06": {"s": 0.003, "p": 0.009}, "isotropic_a_MHz": {"HSE06": 17.9, "DD-PBE0": 18.0, "r²SCAN": 19.5, "PBEsol": 18.1}, "core's_part_of_a_in_HSE06_MHz": -1.53, "axial_b_MHz": {"HSE06": 1.94, "DD-PBE0": 1.95, "r²SCAN": 2.04, "PBEsol": 1.92}, "principal_values_in_HSE06_MHz": [21.8, 16.1, 15.9], "axis_of_b_in_HSE06": "0.60 -0.60 -0.53"}, {"nucleus": "¹³C", "count": 3, "place_Å": "-1.63 -0.40 -1.63", "from_the_nearest_atom_with_the_most_spin_Å": 1.8, "neighbours": "3 C at 1.51 to 1.52 Å and 1 Ge at 1.80 Å", "spin_on_each_atom": {"HSE06": 0.024, "DD-PBE0": 0.025, "r²SCAN": 0.024, "PBEsol": 0.025}, "spin_in_its_sphere_in_HSE06": {"s": 0.002, "p": 0.011}, "isotropic_a_MHz": {"HSE06": 10.5, "DD-PBE0": 10.4, "r²SCAN": 11.6, "PBEsol": 9.66}, "core's_part_of_a_in_HSE06_MHz": -2.25, "axial_b_MHz": {"HSE06": 2.91, "DD-PBE0": 2.94, "r²SCAN": 3.07, "PBEsol": 2.92}, "principal_values_in_HSE06_MHz": [16.3, 7.63, 7.54], "axis_of_b_in_HSE06": "0.68 0.25 0.68"}, {"nucleus": "¹³C", "count": 3, "place_Å": "-2.43 0.60 -2.43", "from_the_nearest_atom_with_the_most_spin_Å": 2.67, "neighbours": "4 C at 1.52 to 1.56 Å", "spin_on_each_atom": {"HSE06": 0.014, "DD-PBE0": 0.014, "r²SCAN": 0.014, "PBEsol": 0.014}, "spin_in_its_sphere_in_HSE06": {"s": 0.001, "p": 0.008}, "isotropic_a_MHz": {"HSE06": 9.64, "DD-PBE0": 9.34, "r²SCAN": 10.5, "PBEsol": 8.39}, "core's_part_of_a_in_HSE06_MHz": -1.53, "axial_b_MHz": {"HSE06": 1.79, "DD-PBE0": 1.79, "r²SCAN": 1.93, "PBEsol": 1.8}, "principal_values_in_HSE06_MHz": [13.2, 7.92, 7.8], "axis_of_b_in_HSE06": "0.59 -0.55 0.59"}, {"nucleus": "¹³C", "count": 3, "place_Å": "2.94 -1.15 1.15", "from_the_nearest_atom_with_the_most_spin_Å": 4.22, "neighbours": "4 C at 1.54 to 1.56 Å", "spin_on_each_atom": {"HSE06": 0.004, "DD-PBE0": 0.005, "r²SCAN": 0.004, "PBEsol": 0.005}, "spin_in_its_sphere_in_HSE06": {"s": 0.001, "p": 0.002}, "isotropic_a_MHz": {"HSE06": 7.58, "DD-PBE0": 7.73, "r²SCAN": 8.02, "PBEsol": 7.77}, "core's_part_of_a_in_HSE06_MHz": -0.17, "axial_b_MHz": {"HSE06": 0.61, "DD-PBE0": 0.6, "r²SCAN": 0.6, "PBEsol": 0.57}, "principal_values_in_HSE06_MHz": [8.8, 7.12, 6.83], "axis_of_b_in_HSE06": "1.00 -0.03 0.03"}], "agreement_between_methods": {"about": "Each is against HSE06. The overlap is 1 − Σ|s − s′|/Σ(|s| + |s′|) over all atoms, and is 1 where their spins are the same. The counts and the mean are over the shells above that have a principal value of 5 MHz or more in HSE06, and the mean is of the changes' sizes, in the principal value whose axis lies nearest to that of HSE06's largest.", "DD-PBE0": {"overlap_of_the_atoms'_spins": 0.99, "shells_with_the_same_sign_of_a": "8 of 8", "same_strongest_shell": true, "mean_change_in_the_largest_principal_value_percent": 2}, "r²SCAN": {"overlap_of_the_atoms'_spins": 0.98, "shells_with_the_same_sign_of_a": "8 of 8", "same_strongest_shell": true, "mean_change_in_the_largest_principal_value_percent": 7}, "PBEsol": {"overlap_of_the_atoms'_spins": 0.96, "shells_with_the_same_sign_of_a": "8 of 8", "same_strongest_shell": true, "mean_change_in_the_largest_principal_value_percent": 7}}, "host_crystal": {"space_group": "Fd-3m", "primitive_cell_Å": ["0.0000 1.7799 -1.7799", "-1.7799 -1.7799 0.0000", "0.0000 1.7799 1.7799"], "supercell_matrix": [[-3, 0, 3], [-3, 0, -3], [-3, -6, -3]], "nearest_image_Å": 10.7}, "run_times": ["a rough start in PBEsol or PBEsol+U, an HSE06 relaxation, and the couplings in HSE06 and then in the three other methods, in VASP (216 atoms): 6,893 s on 16 vCPUs (AMD EPYC)."]}